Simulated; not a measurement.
{"formula": "SrPu3V4O16", "space_group": "P-4m2", "property": "relaxed structure and formation energy", "method": {"name": "r²SCAN+U (U = 1 eV on Pu and 1 eV on V)", "program": "dft", "known_error": "On 18 oxides and halides of Np and Pu in our tests, each left out of the fit of its elements' energies, it missed measured formation enthalpies by 0.04 eV per atom on average, but, partly against estimated enthalpies, it put some halides 0.05 to 0.27 too low."}, "notes": ["A learned potential took the relaxation's first steps, and DFT finished it. No distortion of lower symmetry was looked for, except any that an order of spins or orbitals brings, so the crystal may be unstable against one.", "The values with spin–orbit coupling rest on a further run, with no atom moved and the spins started along c. All the others leave it out.", "The hull is built from a list of measured and predicted phases of these elements, in the same method. Most of those were relaxed by a learned potential and then loosely by DFT, which in a few left the potential's cell as it was.", "The energies of the metals with a U, and of O₂, F₂ and Cl₂, each have a shift that is fitted to measured formation enthalpies.", "The density takes Pu's mass number as 244.", "The states at the Fermi level are averaged over about 0.1 eV.", "A label such as Pu1 counts that element's sites, in the structure's order.", "The formation energy is relative to fcc Sr (ferromagnetic in r²SCAN, unlike the real metal; the moments lower that metal by about 8 meV per Sr atom), Pu's fitted energy, V's fitted energy and O₂'s fitted energy.", "Our list of phases has no other structure of this formula, so none was compared.", "The moments on plutonium are the spins alone, without the orbital moment, which opposes the spin and is usually as large or larger. The real moments on plutonium, and their order, may be quite different, or they may vanish.", "Plutonium has no stable isotope, so this crystal is radioactive.", "The formation energy isn't corrected for spin–orbit coupling.", "r²SCAN+U can choose the wrong magnetic order, or give one to a crystal that really has none."], "caution": "Some of these results are doubtful; see the notes after them.", "structure": {"cell": {"a": 7.32, "c": 6.427}, "sites": [["Sr", "1a", 0, 0, 0], ["Pu", "1c", 0.5, 0.5, 0.5], ["Pu", "2g", 0, 0.5, 0.248], ["V", "1b", 0.5, 0.5, 0], ["V", "1d", 0, 0, 0.5], ["V", "2g", 0, 0.5, 0.7462], ["O", "4j", 0.1874, 0, 0.6606], ["O", "4j", 0.3269, 0, 0.0806], ["O", "4k", 0.1821, 0.5, 0.5726], ["O", "4k", 0.3197, 0.5, 0.1703]], "relaxed_in": "r²SCAN+U (U = 1 eV on Pu and 1 eV on V)", "before_relaxation": {"source": "a guess, made by putting other elements into another crystal's structure, and relaxing or resizing it with learned potentials", "space_group": "P-4m2", "cell": {"a": 7.287, "c": 6.405}, "sites": [["Sr", "1a", 0, 0, 0], ["Pu", "1c", 0.5, 0.5, 0.5], ["Pu", "2g", 0, 0.5, 0.2417], ["V", "1b", 0.5, 0.5, 0], ["V", "1d", 0, 0, 0.5], ["V", "2g", 0, 0.5, 0.7415], ["O", "4j", 0.1903, 0, 0.6606], ["O", "4j", 0.3258, 0, 0.0825], ["O", "4k", 0.1853, 0.5, 0.5691], ["O", "4k", 0.3181, 0.5, 0.173]]}}, "values": {"formation_energy_eV_per_atom": -2.996, "energy_above_hull_meV_per_atom": 0, "band_gap_eV": 0.0, "states_at_fermi_level_per_eV_per_atom": 0.47, "unenhanced_sommerfeld_coefficient_mJ_per_K2_per_mol_of_atoms": 1.1, "density_g_per_cm3": 6.17, "volume_Å3_per_atom": 14.35, "magnetic_order": "ferromagnetic", "kind_of_order_is_decided_in_this_method": false, "net_moment_μB_per_formula_unit": 14.0, "band_gap_with_spin_orbit_eV": 0.0, "states_at_fermi_level_with_spin_orbit_per_eV_per_atom": 0.5, "dimensions_of_bonding": 3, "is_polar": false, "nearest_neighbours_Å": {"V–O": 1.69, "Pu–O": 2.36, "Sr–O": 2.45}, "neighbours": {"Sr": "8 O (4 at 2.45 and 4 at 2.58 Å) [distorted SrO₈ triangular dodecahedron]", "Pu1 and Pu2": "8 O at 2.36 to 2.50 Å", "V1, V2 and V3": "4 O at 1.69 to 1.74 Å [VO₄ tetrahedron, angles 97 to 115°]", "O1 and O2": "1 V at 1.69 to 1.72 Å, 1 Pu at 2.36 to 2.46 Å and 1 Sr at 2.45 to 2.58 Å", "O3 and O4": "1 V at 1.71 to 1.74 Å and 2 Pu at 2.37 to 2.50 Å"}, "shortest_distances_of_other_pairs_Å": {"Pu–V": 3.2, "Sr–V": 3.21, "V–V": 3.99, "Sr–Pu": 3.99}, "lowest_mixture_of_other_formulas": [{"formula": "SrV4O10", "space_group": "P-1", "share_of_atoms": 0.625, "formation_energy_eV_per_atom": -2.612, "structure_is_from": "the Materials Project"}, {"formula": "PuO2", "space_group": "Fm-3m", "share_of_atoms": 0.375, "formation_energy_eV_per_atom": -3.613, "structure_is_from": "the Materials Project"}], "energy_above_that_mixture_meV_per_atom": -9}, "notes_on_the_results": {"notes": ["Through its 8 O, Sr shares edges with 4 Pu and 2 V, and corners with 4 V. Through its 8 O, Pu1 shares edges with 4 Pu and 2 V, and corners with 4 V. Through its 8 O, Pu2 shares edges with 2 Sr, 2 Pu and 2 V, and corners with 4 V. Through its 4 O, V1 shares edges with 2 Pu, and corners with 4 Pu. Through its 4 O, V2 shares edges with 2 Sr, and corners with 4 Pu. Through its 4 O, V3 shares edges with 2 Pu, and corners with 2 Sr and 2 Pu.", "The relaxed crystal is itself among the listed phases, one built by analogy with a form of SrCe₃V₄O₁₆.", "The magnetic order is undecided, since the lowest states are too close to rank with confidence.", "An order of the f orbitals strains the crystal by up to 2.2% and shifts atoms by up to 0.05 Å, which is averaged out in the structure that is given. Before that averaging, Pu2 has 8 O at 2.35 to 2.48 Å.", "Occupations of the f and d shells' natural orbitals, out of 1 for each spin, with U = 1 eV on Pu and 1 eV on V: Pu1, majority 0.99 × 2, 0.98 × 2, 0.79, 0.07, 0.06 and minority 0.05 × 2, 0.03 × 2, 0.02 × 2, 0.01; Pu2, majority 0.99 × 3, 0.98, 0.62, 0.08, 0.07 and minority 0.06, 0.05, 0.04, 0.03 × 3, 0.02; V1, majority 0.36, 0.35, 0.34, 0.33, 0.30 and minority 0.35 × 2, 0.33, 0.27 × 2; V2, majority 0.35 × 2, 0.34, 0.31, 0.30 and minority 0.35, 0.34 × 2, 0.29, 0.28. Other sites are left out. These 5f orbitals are found without spin–orbit coupling, which would mix them, so the real states are combinations of them.", "The electrons with a U may settle in several states, and this is the lowest that a search found in this cell. The orbitals with a U have less symmetry than the starting structure, and the atoms were free to follow. An order of f orbitals can distort a crystal far more here than it really does.", "Its Fermi level lies about 0.1 eV above a gap of about 0.6 eV, with 2 electrons between them for every 24 atoms, and about 0.1 eV below a gap of about 0.8 eV, with 1 hole between them for every 24 atoms.", "The crystal comes out as a metal with its U, which suits insulators: a U favours moments, and an order of charges or orbitals that would open a gap can be missed."]}, "run_times": {"relaxation_and_ground_state": ["The learned potential PET-OMat, first guess at the structure, which DFT may not use (24 atoms): 8 s on 4 vCPUs (AMD EPYC).", "r²SCAN+U single point, 6 runs (24 atoms, spin-polarised): from 22 s (16 k-points, light settings) to 6.3 min (30 k-points) on 4 vCPUs, summing to 17 min.", "r²SCAN+U single point, 16 runs (spin-polarised, light settings): from 2.1 min (24 atoms, 80 k-points) to 25 min (48 atoms, 40 k-points) on 16 vCPUs, summing to 2.3 h.", "r²SCAN+U single point, 2 runs (48 atoms, 144 k-points, spin-polarised): 41 to 64 min each on 32 vCPUs (Intel Xeon).", "r²SCAN+U search for the lowest filling of the orbitals, 3 runs (24 atoms, 8 k-points, spin-polarised, light settings): 2.6 to 11 min each on 4 vCPUs, summing to 16 min.", "r²SCAN+U relaxation, 2 runs (24 atoms, spin-polarised): 22 min (120 k-points, 12 steps) and 37 min (108 k-points, 13 steps) on 16 vCPUs (Intel Xeon).", "r²SCAN+U relaxation, 7 runs (spin-polarised): from 7.6 min (24 atoms, 250 k-points, 2 steps) to 2.6 h (48 atoms, 144 k-points, 8 steps) on 32 vCPUs, summing to 5.3 h.", "r²SCAN+U relaxation, with its SCF unconverged, 7 runs (spin-polarised): from 4.2 min (24 atoms, 120 k-points) to 83 min (24 atoms, 288 k-points) on 16 vCPUs, summing to 3.4 h.", "r²SCAN+U single point, with its SCF unconverged, 2 runs (48 atoms, 144 k-points, spin-polarised): 43 to 52 min each on 16 vCPUs (Intel Xeon).", "r²SCAN+U single point with band energies, 2 runs (24 atoms, 288 k-points, spin-polarised): 4.4 min (bands at 200 k-points) and 18 min (bands at 27 k-points) on 16 vCPUs.", "r²SCAN+U single point with density of states (24 atoms, 54 k-points, 432-point k-mesh for the density of states, spin-polarised): 8.5 min on 16 vCPUs (Intel Xeon).", "r²SCAN+U+SOC single point with density of states (24 atoms, 54 k-points, 432-point k-mesh for the density of states): 31 min on 16 vCPUs (Intel Xeon).", "Together these used 378 vCPU-hours."]}}